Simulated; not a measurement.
{"step": "In–O + H₂ → In–H + H–O", "site": "one of the stack's own In–O bonds", "place": "1.1 Å into the amorphous In₂O₃ from interface 2, amorphous In₂O₃ over amorphous HfO₂", "stack": "amorphous HfO₂ on amorphous In₂O₃", "series": ["the step X–Y + H₂ → X–H + H–Y (X and Y are the bond's own atoms), at the bonds of one interface in a stack of amorphous HfO₂ on amorphous In₂O₃, at interface 2, amorphous In₂O₃ over amorphous HfO₂"], "model": "The clean cell has 250 atoms and is 11.0 × 11.0 Å in the plane. It repeats 14 Å of amorphous In₂O₃ and 12 Å of amorphous HfO₂, with no vacuum. The periodic stack has 14 Å of amorphous In₂O₃ and 12 Å of amorphous HfO₂, with two abrupt interfaces and no hydrogen. Both glasses were melted and quenched together, with walls to keep their cations from mixing, on the learned potential NEP89, and then annealed on the learned potential PET-MAD, while a restraint kept the layers from polarising along the normal. This one was chosen from 8 that r²SCAN relaxed, by their energies, gaps, built-in fields and odd coordinations. r²SCAN aged it by keeping whichever of 420 local disturbances lowered it without ordering the glass further, and relaxed its atoms and its period at a fixed area. It is one model of many possible local structures.", "method": "Plane-wave PAW DFT in our DFT code, with waves that fade out about a cutoff of 510 eV and end at 561, the one k-point (¼, ¼, ¼) and 0.01 eV of Gaussian smearing. A model of springs sketched routes for this step, with its possible partners and the sides from which they meet. PET-MAD and another learned potential followed those, and proposed 2 routes. The meta-GGA r²SCAN took a single point at each one's top, and relaxed the ends of each, with all atoms free in a fixed lattice. It ran a climbing-image nudged elastic band of five inner images on 1 of them. The screened hybrid HSE06 then relaxed that route's ends and band again. The values in the double range-separated hybrid HISS are single points on HSE06's structures. The values in r²SCAN+rVV10 and the GGA RPBE are single points on r²SCAN's structures. The periodic images of each stage's fitted dipole are removed by this study's own model of layered dielectrics. Every functional's start, top and end were solved with a search for lower electronic states. This is one step at one site of one model, and another mechanism can be lower. The energies have no vibrations, tunnelling or temperature.", "known_errors": "Against 10 measured activation energies of H₂'s reaction with dangling bonds and of the H's loss, with zero-point terms, HSE06 was 0.35 eV off on average (16% of their size). That missed our marks, but beat predicting no change between like cases. The others' mean misses were: HISS 0.36 eV (17%), r²SCAN 0.39 eV (18%). At the Si and Ge of a channel, its barriers counted from H₂ in the gas were on average 0.33 eV too low (21%), and its energies to free an H atom 0.48 eV too high (18%). Some of the measured barriers count from H₂ dissolved in the oxide, which could move that first error by 0.1 eV (6%) either way. Those are all in Si, SiGe, SiC or SiO₂, and no other material's, passivant's or step's energy was checked. In 162 cases drawn at random, a wider search from another seed found a top over 0.1 eV lower in r²SCAN for 11, by up to 1.05 eV (65% of its barrier). In 124 cases, VASP's r²SCAN barrier on the same structures differed by 0.01 eV on average (0.9%).", "notes": ["In HSE06 and r²SCAN the program warned that an end may lie above its minimum, which would make the barrier from it too low.", "The two paths differ in whether In14–O77 and Hf154–O234 change, so some of the functionals' spread may come from that."], "conventions": "The reaction energy is the end's less the start's. Each is this route's own local minimum, with the reactants or the products side by side, and their lowest form can lie well under it. Atoms keep their numbers in the clean stack, but for added ones and the site's own H, which follow those, and z runs across the layers. Each near atom is given in one periodic image, so a bond may cross the cell's edge. An IAO charge is an atom's charge in our DFT code's intrinsic atomic orbitals.", "bonds_in_HSE06": {"broken": ["In33–O184", "In36–O209", "In43–O100", "H251–H252"], "formed": ["In6–O100", "In28–H251", "In33–O92", "In41–O74", "In42–O209", "In43–H251", "O100–H252"]}, "barrier_eV": {"HSE06": 0.23, "HISS": 0.21, "r²SCAN": 0.27, "r²SCAN+rVV10": 0.27, "RPBE": 0.33}, "reverse_barrier_eV": {"HSE06": 0.72, "HISS": 0.73, "r²SCAN": 0.67, "r²SCAN+rVV10": 0.66, "RPBE": 0.56}, "reaction_energy_eV": {"HSE06": -0.49, "HISS": -0.51, "r²SCAN": -0.4, "r²SCAN+rVV10": -0.39, "RPBE": -0.23}, "eV over the neutral site alone and H₂ in the gas": {"start": {"HSE06": 0.85, "HISS": 0.8, "r²SCAN": 0.74, "r²SCAN+rVV10": 0.61, "RPBE": 1.2}, "top": {"HSE06": 1.08, "HISS": 1.02, "r²SCAN": 1.01, "r²SCAN+rVV10": 0.87, "RPBE": 1.53}, "end": {"HSE06": 0.36, "HISS": 0.29, "r²SCAN": 0.34, "r²SCAN+rVV10": 0.22, "RPBE": 0.97}}, "agreement_of_the_functionals": {"spread_of_the_barrier": "0.12 eV, or 52% of HSE06's barrier", "all_give_the_reaction_energy_one_sign": true}, "paths": {"HSE06": {"distance_along_it_angstrom": [0.0, 1.64, 2.79, 3.91, 5.0, 6.27, 7.4], "uncorrected_energy_eV": [0.0, -0.02, 0.01, 0.23, -0.13, -0.39, -0.49], "lengths_angstrom": {"In6–O100": [3.02, 2.95, 2.99, 3.05, 3.09, 2.82, 2.38], "In28–H251": [2.92, 2.32, 2.39, 1.95, 1.72, 1.77, 1.9], "In33–O92": [3.11, 2.95, 2.76, 2.21, 2.21, 2.22, 2.26], "In33–O184": [2.43, 2.83, 2.92, 3.21, 3.21, 3.13, 3.01], "In36–O209": [2.31, 2.3, 2.33, 2.44, 2.47, 2.71, 2.83], "In41–O74": [3.13, 3.03, 3.06, 2.89, 2.25, 2.11, 2.23], "In42–O209": [2.67, 2.77, 2.74, 2.7, 2.62, 2.31, 2.31], "In43–O100": [2.24, 2.27, 2.25, 2.26, 2.36, 2.78, 3.15], "In43–H251": [3.23, 3.17, 3.59, 3.15, 2.61, 2.04, 1.93], "O100–H252": [2.56, 2.31, 1.85, 1.29, 0.98, 0.97, 0.98], "H251–H252": [0.75, 0.76, 0.75, 0.91, 1.38, 1.68, 1.32]}}, "r²SCAN": {"distance_along_it_angstrom": [0.0, 1.47, 2.47, 3.48, 4.95, 6.17, 7.84], "uncorrected_energy_eV": [0.0, -0.01, 0.03, 0.27, -0.17, -0.28, -0.4], "lengths_angstrom": {"In6–O100": [2.93, 2.87, 2.89, 2.97, 3.01, 2.48, 2.36], "In14–O77": [2.34, 2.37, 2.35, 2.4, 2.38, 2.39, 2.68], "In28–H251": [2.86, 2.33, 2.31, 1.92, 1.73, 1.79, 1.91], "In33–O92": [3.15, 3.11, 3.11, 3.03, 3.01, 2.92, 2.29], "In33–O184": [2.35, 2.51, 2.49, 2.4, 2.34, 2.39, 2.98], "In36–O209": [2.32, 2.3, 2.3, 2.37, 2.39, 2.58, 2.78], "In41–O74": [3.15, 3.04, 3.09, 2.82, 2.15, 2.13, 2.25], "In42–O209": [2.69, 2.76, 2.74, 2.57, 2.44, 2.31, 2.34], "In43–O100": [2.26, 2.29, 2.29, 2.33, 2.44, 2.99, 3.14], "In43–H251": [3.19, 3.19, 3.55, 3.1, 2.3, 2.07, 1.92], "O100–H252": [2.58, 2.33, 1.81, 1.27, 0.97, 0.97, 0.98], "Hf154–O234": [2.7, 2.7, 2.7, 2.79, 2.84, 2.92, 3.03], "H251–H252": [0.75, 0.76, 0.75, 0.92, 1.65, 1.52, 1.3]}}}, "hydrogen's_vibrations_in_r²SCAN": {"moving_atoms_with_all_others_held": ["H251", "H252"], "harmonic_modes_per_cm": {"start": [278, 421, 598, 680, 782, 4213], "top": ["354i", 531, 840, 1115, 1333, 2123], "end": [578, 864, 893, 1233, 1432, 3139], "H₂ in the gas": [4437]}, "zero_point_energy_to_add_eV": {"barrier": {"H": -0.064, "D": -0.045}, "top_over_H₂_in_the_gas": {"H": 0.09, "D": 0.07}, "reverse_barrier": {"H": -0.136, "D": -0.096}, "reaction_energy": {"H": 0.072, "D": 0.051}}}, "rates": {"about": "Estimates as (kT/h) exp(−barrier/kT), with any zero-point term above, and with no entropy or tunnelling. They are for atoms that already lie as at that end, so the supply of a reactant isn't in them. A barrier under 0.15 eV has none, nor has a path with no top between its ends, or an end that is held or that lies over a dip. The isotope ratio is from the harmonic partition functions of the modes above. An error of 0.1 eV is a factor of 18 at 125 °C, and of 6 at 400 °C.", "forward at 125 °C": {"log10_per_second": {"HSE06": 10.8, "r²SCAN": 10.3, "r²SCAN+rVV10": 10.3, "RPBE": 9.6}, "spread_in_decades": 1.2, "rate_over_that_with_D_for_every_moving_H": 2.6}, "forward at 400 °C": {"log10_per_second": {"HSE06": 11.9, "r²SCAN": 11.6, "r²SCAN+rVV10": 11.6, "RPBE": 11.2}, "spread_in_decades": 0.7, "rate_over_that_with_D_for_every_moving_H": 2.2}, "reverse at 125 °C": {"log10_per_second": {"HSE06": 5.5, "HISS": 5.4, "r²SCAN": 6.2, "r²SCAN+rVV10": 6.3, "RPBE": 7.6}, "spread_in_decades": 2.2, "rate_over_that_with_D_for_every_moving_H": 3.3}, "reverse at 400 °C": {"log10_per_second": {"HSE06": 8.8, "HISS": 8.7, "r²SCAN": 9.1, "r²SCAN+rVV10": 9.2, "RPBE": 10.0}, "spread_in_decades": 1.3, "rate_over_that_with_D_for_every_moving_H": 2.2}}, "electrons_in_HSE06": {"gap of amorphous In₂O₃, eV": 2.04, "start": {"iao_charges": {"H251": 0.05, "H252": -0.02, "In43": 1.21, "O100": -0.79}}, "top": {"iao_charges": {"H251": -0.17, "H252": 0.22, "In43": 1.21, "O100": -0.79}, "localised orbitals over the valence edge of amorphous In₂O₃": [{"eV": 0.41, "spin": "both", "filling": 1.0, "largest_shares": {"H251": 0.21, "O100": 0.18, "O248": 0.13, "O216": 0.13}}]}, "end": {"iao_charges": {"H251": -0.24, "H252": 0.35, "In43": 1.14, "O100": -0.75}, "localised orbitals over the valence edge of amorphous In₂O₃": [{"eV": 0.14, "spin": "both", "filling": 1.0, "largest_shares": {"H251": 0.16, "O74": 0.14, "O209": 0.05, "O64": 0.05}}]}}, "ends_in_HSE06": {"start": [{"atom": "H251", "bonds_angstrom": {"H252": 0.75}}, {"atom": "H252", "bonds_angstrom": {"H251": 0.75}}, {"atom": "In43", "bonds_angstrom": {"O92": 2.099, "O74": 2.158, "O75": 2.217, "O100": 2.241, "O241": 2.246, "O62": 2.328}}, {"atom": "O100", "bonds_angstrom": {"Hf152": 2.068, "Hf167": 2.115, "In43": 2.241}, "bond_angles_degrees": [104.4, 106.2, 107.0]}], "end": [{"atom": "H251", "bonds_angstrom": {"In28": 1.899, "In43": 1.928}, "bond_angles_degrees": [123.5]}, {"atom": "H252", "bonds_angstrom": {"O100": 0.976}}, {"atom": "In43", "bonds_angstrom": {"H251": 1.928, "O92": 2.15, "O75": 2.15, "O74": 2.186, "O241": 2.21, "O62": 2.385}}, {"atom": "O100", "bonds_angstrom": {"H252": 0.976, "Hf167": 2.211, "Hf152": 2.267, "In6": 2.378}, "bond_angles_degrees": [94.0, 99.3, 102.3, 112.0, 120.0, 129.8]}]}, "near_atoms_in_HSE06_angstrom": {"start": {"H252": [-1.05, -0.94, 0.22], "H251": [-0.63, -0.4, -0.07], "O100": [0.07, 1.09, -0.86], "O248": [1.52, -1.68, -0.82], "In43": [1.23, 2.11, 0.76], "In28": [0.63, -0.91, 2.52], "In6": [-0.06, -1.64, -2.16], "Hf152": [-1.79, 1.98, -0.93], "O184": [-3.03, 0.99, 0.49], "O74": [0.5, 1.18, 2.57], "O216": [-1.32, -1.67, 2.14], "Hf167": [1.0, 1.64, -2.68], "O62": [-0.85, 3.14, 0.55], "O65": [-2.58, 0.36, -1.95], "O215": [-1.59, -2.74, -1.21], "O209": [2.44, -1.51, 1.74], "O244": [-0.21, 0.01, -3.44], "O92": [2.99, 0.98, 0.94], "In42": [3.3, -0.53, -0.58], "O234": [2.79, 1.12, -1.78], "O241": [1.43, 3.31, -1.13], "O228": [-0.9, 2.8, -2.59], "In35": [-3.04, -0.28, 2.32], "In14": [-1.55, -3.44, 0.9], "In36": [2.28, -3.3, 0.27], "O75": [1.73, 3.93, 1.93], "In41": [2.3, 3.37, 3.9], "In33": [-5.18, 2.09, 0.3]}, "top, those over 0.1 Å from the start": {"H252": [0.0, 0.0, 0.0], "H251": [-0.08, -0.7, 0.57], "O100": [0.08, 1.01, -0.79], "O248": [1.56, -1.76, -0.91], "In28": [0.55, -0.88, 2.4], "Hf152": [-1.89, 2.0, -0.91], "O184": [-2.82, 0.79, 0.47], "O74": [0.71, 1.25, 2.63], "O216": [-1.42, -1.72, 2.2], "O215": [-1.64, -2.66, -1.16], "O209": [2.47, -1.42, 1.74], "O92": [3.18, 1.06, 0.89], "In42": [3.34, -0.64, -0.69], "In33": [-5.84, 1.88, 0.36]}, "end, those over 0.1 Å from the start": {"H252": [0.16, 0.36, -0.29], "H251": [0.67, 0.43, 0.93], "O100": [-0.25, 0.55, -1.15], "O248": [1.4, -1.73, -0.67], "In43": [1.41, 2.21, 0.96], "In28": [0.71, -0.74, 2.43], "Hf152": [-2.02, 1.95, -0.96], "O184": [-2.89, 0.76, 0.44], "O74": [1.05, 1.61, 3.03], "O216": [-1.2, -1.56, 2.0], "Hf167": [0.94, 1.52, -2.75], "O62": [-0.83, 2.9, 0.51], "O65": [-2.75, 0.36, -2.03], "O209": [2.65, -1.21, 1.76], "O244": [-0.24, -0.09, -3.59], "O92": [3.33, 1.23, 0.98], "In42": [3.23, -0.6, -0.39], "O234": [2.66, 0.9, -1.74], "O241": [1.39, 3.12, -1.05], "O228": [-0.89, 2.67, -2.57], "In35": [-2.92, -0.28, 2.31], "In36": [2.2, -3.45, 0.1], "O75": [1.72, 4.11, 1.91], "In41": [2.26, 3.28, 3.89], "In33": [-5.64, 1.98, 0.31]}}, "run_times": ["r²SCAN relaxation in our DFT code (250 atoms): 114 s on 16 vCPUs (AMD EPYC).", "r²SCAN single point with a search for lower states in our DFT code, 4 runs (250 to 252 atoms): 163 to 551 s each on 32 vCPUs (AMD EPYC, Intel Xeon).", "sketches of the reaction's routes from a model of springs: 5 s on 2 vCPUs (AMD EPYC).", "searches for saddles and their ends with a learned potential, and not DFT (252 atoms): 19 s on one shared H100.", "r²SCAN single point in our DFT code, 2 runs (252 atoms): 85 to 135 s each on 16 vCPUs (Intel Xeon).", "r²SCAN relaxation of a reaction's end in our DFT code, 4 runs (252 atoms): 177 to 405 s each on 16 vCPUs (AMD EPYC, Intel Xeon).", "search of the reaction's routes with the learned potential PET-MAD (252 atoms): 759 s on 16 vCPUs (AMD EPYC).", "r²SCAN elastic band in our DFT code (252 atoms): 1,097 s on 32 vCPUs (AMD EPYC).", "HSE06 relaxation in our DFT code (250 atoms): 29 s on one H200.", "HSE06 single point with a search for lower states in our DFT code, 4 runs (250 to 252 atoms): 55 to 56 s each on one H200.", "HSE06 relaxation of a reaction's end in our DFT code, 2 runs (252 atoms): 19 to 23 s each on one H200.", "HSE06 elastic band in our DFT code (252 atoms): 234 s on one H200.", "HISS single point with a search for lower states in our DFT code, 4 runs (250 to 252 atoms): 75 to 83 s each on one H200.", "RPBE single point with a search for lower states in our DFT code, 4 runs (250 to 252 atoms): 100 to 257 s each on 32 vCPUs (AMD EPYC, Intel Xeon).", "r²SCAN+rVV10 single point with a search for lower states in our DFT code, 4 runs (250 to 252 atoms): 127 to 187 s each on 32 vCPUs (AMD EPYC).", "r²SCAN displacements of hydrogen in our DFT code, 3 runs (252 atoms): 613 to 1,073 s each on 16 vCPUs (Intel Xeon)."]}